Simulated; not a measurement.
{"material": "amorphous Hf₀.₈Ti₀.₂O₁.₄₅N₀.₃₆ on 3C-SiC", "family": "amorphous insulators on silicon, germanium and other cubic channels", "design": {"channel": "3C-SiC", "host": "Hf", "guest": "Ti", "share": 0.2, "nitrogen": 0.2}, "what": "one periodic stack of amorphous Hf₀.₈Ti₀.₂O₁.₄₅N₀.₃₆ and 3C-SiC(001), with two interfaces", "formula": "Hf24Ti6C60N14O59Si70", "method": "A stack is periodic, with two abrupt interfaces on 3C-SiC(001), and has no native oxide, interlayer, hydrogen or fixed charge. Both of the channel's faces end in Si. The insulator has just enough extra anions to take the electrons of the faces' cut bonds. The insulator was melted and quenched between the faces by the learned potential PET-MAD, with every mass set to 25 u, under restraints that keep the channel whole, its back bonds free of anions, the anions apart and the film unpolarised. Then r²SCAN relaxed it for up to about eight steps at one k-point, with the channel's inner planes held, and lined up the two sides by the potentials at their atoms. The insulator's edges are medians over 6 cells of the glass alone, which PET-MAD quenched and r²SCAN relaxed. They are from PBE0 with 1/ε∞ of exact exchange, in one snapshot of PET-MAD's zero-point and 300 K vibrations. The channel's edges are HSE06's at r²SCAN's lattice, with the valence edge raised as spin–orbit coupling raises r²SCAN's. The code is our DFT code, but for the channel's lattice and spin–orbit shift and the glass's ε∞, which are VASP's.", "check_against_measurements": {"summary": "This method failed its check, against internal photoemission from one group on 12 channels and photoemission from seven groups on silicon. Between channels, a change in the insulator's conduction edge over the channel's valence edge was 0.68 eV off (root mean square), where 0.5 was allowed and predicting no change gives 0.70. A change of insulator was 0.69 eV off for electrons, against 0.64, and 0.87 for holes, against 0.92. Without silica, both were about twice as far off as predicting no change. Against internal photoemission, the conduction edges of insulators other than silica lay 0.5 eV too low on silicon, on average, and 0.5 eV too high on germanium. Barriers for holes were 0.7 eV too high on average, and Al₂O₃'s and HfO₂'s on silicon 0.9 to 2.3 eV too high. Nine of the alloy channels weren't compared, SiGe among them. The channel's gap, which the barrier for electrons subtracts, is unchecked, as are the density, the permittivity and the bonds.", "properties": {}}, "caveats": ["The potential feels no long-range field, and it sets where the ions near the interface end up, and so the interface's dipole. Melting eight pairs again in r²SCAN moved their mean barriers by up to 0.7 eV, and the standard errors leave that out.", "A stack has a gap if r²SCAN gives it over 0.3 eV at its one k-point. The others are averaged in, and the mean is unsound if they are the majority.", "By our own rule, a cell is partly crystallised if its cations' strongest Bragg peak is over half a perfect crystal's. Glassy ones have 0.15 to 0.4 of it, and some lie between.", "The hybrid's gaps of these glasses can miss those of real films by about 2 eV either way. Silica's is 9.9 eV against a measured 8.9 (Afanas'ev and Stesmans, 2000)."], "this_stack": {"electron_barrier_ev": 2.263, "hole_barrier_ev": -0.013, "r2scan_gap_at_one_k_point_ev": 2.021}, "mean_of_all_stacks": {"electron_barrier_ev": 1.629, "hole_barrier_ev": 0.621, "percent_with_a_gap": 100.0}, "partly_crystallised": false, "strongest_bragg_peak_of_the_cations": 0.319, "mean_atom_of_the_channel_faces": {"bonds_to_insulator_anions": 2.0, "bonds_to_insulator_cations": 0.0, "bonds_along_the_face": 0.0, "share_with_under_four_bonds": 0.0}, "largest_force_left_ev_angstrom": 0.075, "quench_ps": 13.8, "structure_from_learned_potential": {"lattice_angstrom": [[8.708, 4.354, 0.0], [-4.354, 8.708, 0.0], [0.0, 0.0, 30.595]], "sites_fractional": [["Si", 0.9945, 0.0009, 0.425], ["Si", 0.2943, 0.0981, 0.4248], ["Si", 0.1975, 0.3987, 0.4274], ["Si", 0.4888, 0.4964, 0.4282], ["Si", 0.3984, 0.8026, 0.4292], ["Si", 0.6948, 0.9015, 0.4285], ["Si", 0.6012, 0.2004, 0.4245], ["Si", 0.8986, 0.3, 0.4249], ["Si", 0.8061, 0.6037, 0.4229], ["Si", 0.0996, 0.7, 0.4253], ["C", 0.2495, 0.251, 0.3914], ["C", 0.3483, 0.9483, 0.3916], ["C", 0.4502, 0.6507, 0.3938], ["C", 0.5484, 0.3521, 0.3921], ["C", 0.6493, 0.0495, 0.3913], ["C", 0.7471, 0.7532, 0.3917], ["C", 0.8498, 0.4507, 0.3903], ["C", 0.9463, 0.1505, 0.3904], ["C", 0.047, 0.8498, 0.3912], ["C", 0.1497, 0.5484, 0.3917], ["Si", 0.099, 0.1998, 0.3554], ["Si", 0.1987, 0.8994, 0.3556], ["Si", 0.3002, 0.6, 0.3563], ["Si", 0.3985, 0.3005, 0.3555], ["Si", 0.4986, 0.9991, 0.3558], ["Si", 0.5981, 0.7, 0.3562], ["Si", 0.6989, 0.4007, 0.3553], ["Si", 0.7982, 0.0994, 0.3551], ["Si", 0.8983, 0.8008, 0.3553], ["Si", 0.0013, 0.4998, 0.3551], ["C", 0.15, 0.05, 0.3202], ["C", 0.45, 0.15, 0.3202], ["C", 0.35, 0.45, 0.3202], ["C", 0.65, 0.55, 0.3202], ["C", 0.55, 0.85, 0.3202], ["C", 0.85, 0.95, 0.3202], ["C", 0.75, 0.25, 0.3202], ["C", 0.05, 0.35, 0.3202], ["C", 0.95, 0.65, 0.3202], ["C", 0.25, 0.75, 0.3202], ["Si", 0.0, 0.0, 0.2846], ["Si", 0.3, 0.1, 0.2846], ["Si", 0.2, 0.4, 0.2846], ["Si", 0.5, 0.5, 0.2846], ["Si", 0.4, 0.8, 0.2846], ["Si", 0.7, 0.9, 0.2846], ["Si", 0.6, 0.2, 0.2846], ["Si", 0.9, 0.3, 0.2846], ["Si", 0.8, 0.6, 0.2846], ["Si", 0.1, 0.7, 0.2846], ["C", 0.25, 0.25, 0.249], ["C", 0.35, 0.95, 0.249], ["C", 0.45, 0.65, 0.249], ["C", 0.55, 0.35, 0.249], ["C", 0.65, 0.05, 0.249], ["C", 0.75, 0.75, 0.249], ["C", 0.85, 0.45, 0.249], ["C", 0.95, 0.15, 0.249], ["C", 0.05, 0.85, 0.249], ["C", 0.15, 0.55, 0.249], ["Si", 0.1, 0.2, 0.2135], ["Si", 0.2, 0.9, 0.2135], ["Si", 0.3, 0.6, 0.2135], ["Si", 0.4, 0.3, 0.2135], ["Si", 0.5, 1.0, 0.2135], ["Si", 0.6, 0.7, 0.2135], ["Si", 0.7, 0.4, 0.2135], ["Si", 0.8, 0.1, 0.2135], ["Si", 0.9, 0.8, 0.2135], ["Si", 1.0, 0.5, 0.2135], ["C", 0.15, 0.05, 0.1779], ["C", 0.45, 0.15, 0.1779], ["C", 0.35, 0.45, 0.1779], ["C", 0.65, 0.55, 0.1779], ["C", 0.55, 0.85, 0.1779], ["C", 0.85, 0.95, 0.1779], ["C", 0.75, 0.25, 0.1779], ["C", 0.05, 0.35, 0.1779], ["C", 0.95, 0.65, 0.1779], ["C", 0.25, 0.75, 0.1779], ["Si", 0.0, 0.0, 0.1423], ["Si", 0.3, 0.1, 0.1423], ["Si", 0.2, 0.4, 0.1423], ["Si", 0.5, 0.5, 0.1423], ["Si", 0.4, 0.8, 0.1423], ["Si", 0.7, 0.9, 0.1423], ["Si", 0.6, 0.2, 0.1423], ["Si", 0.9, 0.3, 0.1423], ["Si", 0.8, 0.6, 0.1423], ["Si", 0.1, 0.7, 0.1423], ["C", 0.25, 0.25, 0.1067], ["C", 0.35, 0.95, 0.1067], ["C", 0.45, 0.65, 0.1067], ["C", 0.55, 0.35, 0.1067], ["C", 0.65, 0.05, 0.1067], ["C", 0.75, 0.75, 0.1067], ["C", 0.85, 0.45, 0.1067], ["C", 0.95, 0.15, 0.1067], ["C", 0.05, 0.85, 0.1067], ["C", 0.15, 0.55, 0.1067], ["Si", 0.0953, 0.1973, 0.0696], ["Si", 0.2007, 0.8962, 0.072], ["Si", 0.301, 0.5976, 0.0722], ["Si", 0.3999, 0.2986, 0.072], ["Si", 0.4997, 0.0003, 0.0718], ["Si", 0.5985, 0.703, 0.0721], ["Si", 0.6989, 0.4036, 0.0714], ["Si", 0.8047, 0.1033, 0.0691], ["Si", 0.9007, 0.8009, 0.0704], ["Si", 0.9971, 0.4987, 0.0714], ["C", 0.1506, 0.042, 0.0354], ["C", 0.448, 0.1502, 0.0357], ["C", 0.3495, 0.4461, 0.0359], ["C", 0.6452, 0.5554, 0.0367], ["C", 0.55, 0.8528, 0.036], ["C", 0.8582, 0.9538, 0.0314], ["C", 0.7495, 0.2573, 0.034], ["C", 0.0412, 0.3506, 0.0332], ["C", 0.9446, 0.646, 0.0358], ["C", 0.2513, 0.7442, 0.0365], ["Si", 0.0247, 0.9671, 0.9945], ["Si", 0.2991, 0.0928, 0.0019], ["Si", 0.1991, 0.3947, 0.0023], ["Si", 0.4975, 0.5037, 0.0025], ["Si", 0.4001, 0.7983, 0.0019], ["Si", 0.6986, 0.908, 0.0009], ["Si", 0.5985, 0.1996, 0.0025], ["Si", 0.8779, 0.3415, 0.9947], ["Si", 0.7875, 0.616, 0.9992], ["Si", 0.1025, 0.6793, 0.0033], ["Ti", 0.7252, 0.5199, 0.516], ["O", 0.6648, 0.5508, 0.4534], ["Hf", 0.2361, 0.802, 0.5554], ["N", 0.5363, 0.9338, 0.7695], ["O", 0.7373, 0.6709, 0.5516], ["O", 0.4657, 0.6355, 0.744], ["Hf", 0.0234, 0.5115, 0.6764], ["O", 0.0171, 0.7199, 0.6581], ["N", 0.8067, 0.1748, 0.5997], ["O", 0.7384, 0.7798, 0.7248], ["Hf", 0.2994, 0.4824, 0.8592], ["Ti", 0.7693, 0.0472, 0.649], ["O", 0.8041, 0.4921, 0.691], ["N", 0.8073, 0.48, 0.9658], ["Hf", 0.6638, 0.3894, 0.909], ["Hf", 0.3983, 0.3628, 0.6457], ["O", 0.9489, 0.6488, 0.4507], ["O", 0.348, 0.1541, 0.6579], ["N", 0.4117, 0.2084, 0.5456], ["Ti", 0.7326, 0.5691, 0.8163], ["N", 0.2774, 0.9647, 0.5146], ["Hf", 0.1465, 0.2002, 0.6713], ["O", 0.1937, 0.3639, 0.8991], ["Hf", 0.4567, 0.4113, 0.7493], ["O", 0.0399, 0.751, 0.5586], ["O", 0.2265, 0.9784, 0.5977], ["Hf", 0.5169, 0.6587, 0.5799], ["O", 0.505, 0.8771, 0.5662], ["O", 0.9696, 0.1773, 0.8627], ["N", 0.0968, 0.5805, 0.7368], ["Hf", 0.494, 0.0519, 0.7179], ["O", 0.0668, 0.0416, 0.9493], ["O", 0.1009, 0.4876, 0.8216], ["O", 0.6798, 0.2079, 0.8807], ["N", 0.565, 0.4617, 0.5345], ["O", 0.4521, 0.1447, 0.4512], ["N", 0.613, 0.71, 0.8219], ["O", 0.6678, 0.4808, 0.7648], ["O", 0.2851, 0.3224, 0.7227], ["O", 0.4489, 0.649, 0.9765], ["Hf", 0.969, 0.0708, 0.7521], ["O", 0.2433, 0.243, 0.9764], ["O", 0.0446, 0.3493, 0.4499], ["O", 0.677, 0.0859, 0.5281], ["O", 0.1495, 0.3493, 0.5422], ["O", 0.1543, 0.539, 0.9762], ["Hf", 0.0876, 0.6814, 0.7937], ["N", 0.0665, 0.0225, 0.6935], ["O", 0.0054, 0.314, 0.71], ["N", 0.5439, 0.8637, 0.4592], ["O", 0.8089, 0.1203, 0.7056], ["O", 0.9059, 0.2515, 0.9513], ["O", 0.6467, 0.0559, 0.9764], ["Hf", 0.1354, 0.8335, 0.706], ["Ti", 0.8417, 0.0408, 0.5584], ["O", 0.4992, 0.4767, 0.6858], ["O", 0.2813, 0.678, 0.836], ["O", 0.1882, 0.415, 0.6523], ["Hf", 0.4049, 0.9415, 0.6298], ["O", 0.8779, 0.6845, 0.8084], ["O", 0.8187, 0.3675, 0.5352], ["Hf", 0.7314, 0.8511, 0.7848], ["O", 0.2441, 0.7493, 0.4504], ["Hf", 0.0683, 0.2151, 0.916], ["Ti", 0.9702, 0.3358, 0.5775], ["O", 0.5477, 0.35, 0.9744], ["O", 0.3374, 0.3889, 0.803], ["O", 0.5765, 0.2927, 0.6234], ["O", 0.3515, 0.9467, 0.9768], ["O", 0.8351, 0.911, 0.6067], ["Hf", 0.6453, 0.628, 0.6967], ["O", 0.0561, 0.8112, 0.975], ["N", 0.5675, 0.2407, 0.7352], ["O", 0.8092, 0.0373, 0.8048], ["O", 0.7409, 0.7639, 0.9749], ["O", 0.3351, 0.9028, 0.6905], ["O", 0.1203, 0.1663, 0.7798], ["O", 0.7796, 0.4414, 0.8589], ["Hf", 0.1321, 0.3665, 0.7684], ["O", 0.8668, 0.2859, 0.7826], ["N", 0.3454, 0.4423, 0.459], ["O", 0.7479, 0.2538, 0.4494], ["Hf", 0.8974, 0.7008, 0.5999], ["O", 0.3498, 0.7462, 0.6139], ["O", 0.1415, 0.058, 0.447], ["Hf", 0.3419, 0.4259, 0.5307], ["Hf", 0.7629, 0.3189, 0.7277], ["O", 0.2321, 0.8154, 0.766], ["O", 0.9849, 0.8671, 0.7603], ["Hf", 0.4246, 0.7668, 0.7898], ["O", 0.0835, 0.2056, 0.6096], ["O", 0.3499, 0.6454, 0.5319], ["O", 0.6442, 0.6745, 0.6333], ["O", 0.9971, 0.1001, 0.5338], ["O", 0.8484, 0.9513, 0.4514], ["O", 0.4897, 0.4623, 0.8875], ["N", 0.9425, 0.4906, 0.6078], ["Hf", 0.6246, 0.2665, 0.5633], ["Hf", 0.2001, 0.1289, 0.5522], ["N", 0.5928, 0.9994, 0.6598], ["Ti", 0.8105, 0.2016, 0.8369], ["Hf", 0.4791, 0.0034, 0.5135], ["O", 0.3915, 0.4862, 0.5947]]}, "structure_after_r2scan": {"lattice_angstrom": [[8.708, 4.354, 0.0], [-4.354, 8.708, 0.0], [0.0, 0.0, 30.595]], "sites_fractional": [["Si", 0.9978, 0.0005, 0.425], ["Si", 0.298, 0.0968, 0.4253], ["Si", 0.2016, 0.3986, 0.4278], ["Si", 0.4934, 0.4968, 0.4283], ["Si", 0.4013, 0.8022, 0.4293], ["Si", 0.6987, 0.9009, 0.4276], ["Si", 0.6037, 0.2005, 0.424], ["Si", 0.9017, 0.2999, 0.4248], ["Si", 0.8074, 0.6036, 0.4225], ["Si", 0.1014, 0.6996, 0.4252], ["C", 0.2516, 0.2499, 0.3917], ["C", 0.3502, 0.9479, 0.3916], ["C", 0.4524, 0.6501, 0.3936], ["C", 0.5507, 0.3524, 0.3918], ["C", 0.6518, 0.0497, 0.3909], ["C", 0.7495, 0.7524, 0.391], ["C", 0.8517, 0.4503, 0.3902], ["C", 0.9487, 0.1502, 0.3905], ["C", 0.0491, 0.8494, 0.3911], ["C", 0.1513, 0.5482, 0.3917], ["Si", 0.1008, 0.2, 0.3559], ["Si", 0.2002, 0.8996, 0.3559], ["Si", 0.3015, 0.6001, 0.3566], ["Si", 0.3998, 0.3006, 0.3559], ["Si", 0.5, 0.9993, 0.356], ["Si", 0.5993, 0.7, 0.3563], ["Si", 0.7003, 0.4007, 0.3554], ["Si", 0.8, 0.0999, 0.3553], ["Si", 0.8999, 0.8009, 0.3554], ["Si", 0.0026, 0.4997, 0.3554], ["C", 0.15, 0.05, 0.3202], ["C", 0.45, 0.15, 0.3202], ["C", 0.35, 0.45, 0.3202], ["C", 0.65, 0.55, 0.3202], ["C", 0.55, 0.85, 0.3202], ["C", 0.85, 0.95, 0.3202], ["C", 0.75, 0.25, 0.3202], ["C", 0.05, 0.35, 0.3202], ["C", 0.95, 0.65, 0.3202], ["C", 0.25, 0.75, 0.3202], ["Si", 0.0, 0.0, 0.2846], ["Si", 0.3, 0.1, 0.2846], ["Si", 0.2, 0.4, 0.2846], ["Si", 0.5, 0.5, 0.2846], ["Si", 0.4, 0.8, 0.2846], ["Si", 0.7, 0.9, 0.2846], ["Si", 0.6, 0.2, 0.2846], ["Si", 0.9, 0.3, 0.2846], ["Si", 0.8, 0.6, 0.2846], ["Si", 0.1, 0.7, 0.2846], ["C", 0.25, 0.25, 0.249], ["C", 0.35, 0.95, 0.249], ["C", 0.45, 0.65, 0.249], ["C", 0.55, 0.35, 0.249], ["C", 0.65, 0.05, 0.249], ["C", 0.75, 0.75, 0.249], ["C", 0.85, 0.45, 0.249], ["C", 0.95, 0.15, 0.249], ["C", 0.05, 0.85, 0.249], ["C", 0.15, 0.55, 0.249], ["Si", 0.1, 0.2, 0.2135], ["Si", 0.2, 0.9, 0.2135], ["Si", 0.3, 0.6, 0.2135], ["Si", 0.4, 0.3, 0.2135], ["Si", 0.5, 1.0, 0.2135], ["Si", 0.6, 0.7, 0.2135], ["Si", 0.7, 0.4, 0.2135], ["Si", 0.8, 0.1, 0.2135], ["Si", 0.9, 0.8, 0.2135], ["Si", 1.0, 0.5, 0.2135], ["C", 0.15, 0.05, 0.1779], ["C", 0.45, 0.15, 0.1779], ["C", 0.35, 0.45, 0.1779], ["C", 0.65, 0.55, 0.1779], ["C", 0.55, 0.85, 0.1779], ["C", 0.85, 0.95, 0.1779], ["C", 0.75, 0.25, 0.1779], ["C", 0.05, 0.35, 0.1779], ["C", 0.95, 0.65, 0.1779], ["C", 0.25, 0.75, 0.1779], ["Si", 0.0, 0.0, 0.1423], ["Si", 0.3, 0.1, 0.1423], ["Si", 0.2, 0.4, 0.1423], ["Si", 0.5, 0.5, 0.1423], ["Si", 0.4, 0.8, 0.1423], ["Si", 0.7, 0.9, 0.1423], ["Si", 0.6, 0.2, 0.1423], ["Si", 0.9, 0.3, 0.1423], ["Si", 0.8, 0.6, 0.1423], ["Si", 0.1, 0.7, 0.1423], ["C", 0.25, 0.25, 0.1067], ["C", 0.35, 0.95, 0.1067], ["C", 0.45, 0.65, 0.1067], ["C", 0.55, 0.35, 0.1067], ["C", 0.65, 0.05, 0.1067], ["C", 0.75, 0.75, 0.1067], ["C", 0.85, 0.45, 0.1067], ["C", 0.95, 0.15, 0.1067], ["C", 0.05, 0.85, 0.1067], ["C", 0.15, 0.55, 0.1067], ["Si", 0.0959, 0.1972, 0.0697], ["Si", 0.2009, 0.8963, 0.072], ["Si", 0.3014, 0.5979, 0.0719], ["Si", 0.4001, 0.2988, 0.0718], ["Si", 0.4998, 0.0004, 0.0716], ["Si", 0.5984, 0.7029, 0.0719], ["Si", 0.6991, 0.4037, 0.0711], ["Si", 0.8045, 0.1033, 0.0691], ["Si", 0.9011, 0.8014, 0.0705], ["Si", 0.9973, 0.4988, 0.0712], ["C", 0.151, 0.0423, 0.0362], ["C", 0.4485, 0.1502, 0.0358], ["C", 0.3507, 0.4466, 0.0359], ["C", 0.6453, 0.5559, 0.0369], ["C", 0.5502, 0.853, 0.0361], ["C", 0.8582, 0.9544, 0.032], ["C", 0.7504, 0.2564, 0.0341], ["C", 0.0426, 0.3496, 0.0332], ["C", 0.946, 0.6475, 0.0365], ["C", 0.2515, 0.745, 0.0367], ["Si", 0.0245, 0.9688, 0.9956], ["Si", 0.299, 0.092, 0.0023], ["Si", 0.2004, 0.3963, 0.0025], ["Si", 0.4989, 0.5035, 0.0021], ["Si", 0.4003, 0.7983, 0.002], ["Si", 0.6992, 0.9084, 0.0012], ["Si", 0.5989, 0.2002, 0.0026], ["Si", 0.88, 0.3402, 0.9949], ["Si", 0.7895, 0.6172, 0.0001], ["Si", 0.1023, 0.6814, 0.0035], ["Ti", 0.7461, 0.513, 0.5157], ["O", 0.6694, 0.5505, 0.4532], ["Hf", 0.2581, 0.7931, 0.5559], ["N", 0.5707, 0.9215, 0.7671], ["O", 0.7596, 0.6632, 0.5514], ["O", 0.4962, 0.6231, 0.7441], ["Hf", 0.0519, 0.5001, 0.6777], ["O", 0.0454, 0.7067, 0.6581], ["N", 0.8324, 0.1652, 0.5998], ["O", 0.7685, 0.7692, 0.7193], ["Hf", 0.3216, 0.4733, 0.8593], ["Ti", 0.798, 0.037, 0.6503], ["O", 0.8334, 0.4783, 0.6923], ["N", 0.814, 0.4811, 0.9681], ["Hf", 0.6876, 0.3884, 0.9096], ["Hf", 0.4281, 0.3537, 0.6434], ["O", 0.9505, 0.6486, 0.4502], ["O", 0.3769, 0.1458, 0.6538], ["N", 0.4339, 0.2025, 0.5446], ["Ti", 0.7621, 0.5615, 0.8174], ["N", 0.2965, 0.9584, 0.5144], ["Hf", 0.1787, 0.1923, 0.6717], ["O", 0.2082, 0.3645, 0.9007], ["Hf", 0.4858, 0.3966, 0.7496], ["O", 0.0629, 0.7375, 0.5594], ["O", 0.2505, 0.9687, 0.5974], ["Hf", 0.541, 0.6508, 0.5792], ["O", 0.5281, 0.8702, 0.5655], ["O", 0.998, 0.16, 0.8643], ["N", 0.1357, 0.5664, 0.7365], ["Hf", 0.5197, 0.044, 0.7179], ["O", 0.0659, 0.0479, 0.9515], ["O", 0.1275, 0.4771, 0.8212], ["O", 0.7082, 0.2168, 0.8745], ["N", 0.5857, 0.4554, 0.5336], ["O", 0.4568, 0.1442, 0.4506], ["N", 0.6456, 0.7045, 0.8197], ["O", 0.6943, 0.466, 0.7659], ["O", 0.317, 0.293, 0.724], ["O", 0.4488, 0.6498, 0.9769], ["Hf", 0.005, 0.0539, 0.7509], ["O", 0.2448, 0.2432, 0.9773], ["O", 0.0474, 0.3496, 0.4497], ["O", 0.6987, 0.0744, 0.528], ["O", 0.1707, 0.3388, 0.5417], ["O", 0.154, 0.5407, 0.9771], ["Hf", 0.1199, 0.6705, 0.7927], ["N", 0.1088, 0.0108, 0.6945], ["O", 0.0356, 0.301, 0.7125], ["N", 0.5497, 0.8617, 0.4575], ["O", 0.8431, 0.108, 0.7066], ["O", 0.9022, 0.2555, 0.9494], ["O", 0.6474, 0.0558, 0.9767], ["Hf", 0.1718, 0.8186, 0.7048], ["Ti", 0.8623, 0.0295, 0.5593], ["O", 0.5219, 0.4624, 0.6863], ["O", 0.3119, 0.667, 0.8353], ["O", 0.2178, 0.4049, 0.6543], ["Hf", 0.4321, 0.9362, 0.6284], ["O", 0.9069, 0.6696, 0.8031], ["O", 0.84, 0.3601, 0.5345], ["Hf", 0.7669, 0.8345, 0.78], ["O", 0.2459, 0.7482, 0.4501], ["Hf", 0.0766, 0.2207, 0.918], ["Ti", 0.9907, 0.3246, 0.5783], ["O", 0.5507, 0.3497, 0.975], ["O", 0.3657, 0.3764, 0.8037], ["O", 0.6081, 0.2973, 0.6205], ["O", 0.351, 0.9463, 0.9772], ["O", 0.86, 0.9004, 0.6075], ["Hf", 0.6716, 0.6114, 0.6964], ["O", 0.0559, 0.8137, 0.9756], ["N", 0.6012, 0.2291, 0.7353], ["O", 0.8458, 0.0134, 0.8033], ["O", 0.7424, 0.7646, 0.9757], ["O", 0.3699, 0.8918, 0.6891], ["O", 0.1437, 0.1543, 0.7831], ["O", 0.8046, 0.4829, 0.8699], ["Hf", 0.1652, 0.3517, 0.7697], ["O", 0.8901, 0.2781, 0.7873], ["N", 0.3509, 0.4412, 0.4584], ["O", 0.75, 0.254, 0.4491], ["Hf", 0.9213, 0.6896, 0.601], ["O", 0.3745, 0.7388, 0.6132], ["O", 0.1452, 0.0553, 0.4473], ["Hf", 0.3594, 0.4197, 0.5309], ["Hf", 0.7957, 0.3077, 0.7303], ["O", 0.2644, 0.8055, 0.7649], ["O", 0.0175, 0.8498, 0.7576], ["Hf", 0.4567, 0.7577, 0.7891], ["O", 0.1087, 0.1976, 0.6104], ["O", 0.3725, 0.6401, 0.5309], ["O", 0.6668, 0.6588, 0.6329], ["O", 0.0174, 0.0873, 0.5344], ["O", 0.8519, 0.95, 0.4503], ["O", 0.5098, 0.4541, 0.8881], ["N", 0.9669, 0.4785, 0.6088], ["Hf", 0.6498, 0.2587, 0.5611], ["Hf", 0.2203, 0.1211, 0.5526], ["N", 0.6205, 0.9971, 0.6591], ["Ti", 0.8412, 0.1728, 0.8353], ["Hf", 0.4973, 0.9983, 0.5133], ["O", 0.4094, 0.4805, 0.5937]]}, "definitions": "The barrier for holes is the channel's valence edge less the insulator's, and that for electrons is the insulator's conduction edge less the channel's. By our own rule, the glass's valence edge passes over one filled level for every 20 anions, which in oxides usually puts it 0.2 to 0.7 eV under the highest, and with nitrogen can put it further. Its conduction edge passes over up to as many empty levels that are spread over fewer than ten atoms.", "run_times": ["r²SCAN and HSE06 on the channel's crystal in our DFT code (8 atoms): 9 s on 16 vCPUs (AMD EPYC).", "melt, quench and vibrations of the glass with PET-MAD, 6 runs (99 atoms): 696 to 803 s each on 4 vCPUs (Intel Xeon).", "r²SCAN relaxation of the glass in our DFT code, 6 runs (99 atoms): 232 to 465 s each on 16 vCPUs (AMD EPYC, Intel Xeon).", "levels of the glass in our DFT code, once with HSE06 and twice with dielectric-dependent PBE0, 6 runs (99 atoms): 440 to 989 s each on 16 vCPUs (AMD EPYC, Intel Xeon).", "melt and quench of the insulator on the channel with PET-MAD, 10 runs (233 atoms): 725 to 1,507 s each on 16 vCPUs (AMD EPYC, Intel Xeon).", "r²SCAN relaxation of the stack in our DFT code, 10 runs (233 atoms): 104 to 353 s each on 16 vCPUs (AMD EPYC, Intel Xeon)."]}